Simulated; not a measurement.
{"material": "amorphous SiO₂/largely crystalline HfO₂ with an oxide layer of 75% P and 25% Dy", "family": "dipole layers between amorphous silica and largely crystalline hafnia", "design": {"dopant": "Dy", "codopant": "P", "share": 75}, "added_cations_1e14_per_cm2": {"Dy": 1.81, "P": 5.44}, "method": "Learned potentials made this structure. NEP89 quenched the two films, and PET-MAD relaxed them, and then, with every mass set to 25 u, melted the middle of the stack at 5000 K, held it at 3200 K for 4.5 ps, cooled it to 1400 K in 9 ps and then to 100 K, and relaxed it. r²SCAN in our DFT code at 500 eV (PAW, Γ point, dipole correction) then relaxed it for up to 12 steps, towards 0.12 eV/Å. Atoms tagged 0 stayed where the potentials put them, and those tagged 2 moved as one body. The undoped stacks' and crystalline oxides' values were calculated beforehand in our DFT code, with the same PAW files. A threshold shift is the vacuum step of a blank, which is the same stack with a layer of HfO₂, less this stack's. The learned potential is poor for open 4f shells, so it melted Y in place of Dy, and only the DFT relaxation tells the two apart. There Dy is trivalent, with its 4f electrons held in the core, so their levels are left out of the gap. In trials with P alone, no chain of bonds joined the silica to the hafnia in 3 of 16 cells. The shift of such a cell is that of two separate faces with the oxide between them, and not of a bonded gate stack.", "check_against_measurements": "This method missed its check: for six elements, differences between mean shifts were 0.32 V off, where 0.25 was allowed and predicting no change gives 0.44. That supports a large change's direction, and not its size. The other quantities are unchecked. Measured with Dy alone, in other stacks: about −0.25 V from a 1 nm cap, of which an unknown share reached the interface (Van Elshocht et al., Journal of Vacuum Science and Technology B 27, 209, 2009). No measured shift was compared for P.", "limits": "There is no silicon channel, gate metal or fixed charge, and the layer was put at the interface by hand. The potentials have no explicit long-range electrostatics. PET-MAD's energies favour large dipoles more than r²SCAN's do, so it probably exaggerates differences between layers. The slab's free faces can set its gap. The melt's height is fixed by an assumed volume for each oxide, which the added thickness mostly repeats.", "note": "This is one small glass. Its step scatters from glass to glass by 0.6 to 1.2 V, depending on the layer, so only the mean of many is a prediction. A state's shares are as our DFT code divides it among the atoms, and another division would give other shares.", "caution": "Some of these results are doubtful; see the notes after them.", "zero_of_the_shifts": "The blank only adds HfO₂ to HfO₂, which should shift nothing, yet its vacuum step lies 0.26 ± 0.05 V from that of the stack with no layer, for an unknown cause. So the zero of these shifts is unsure by about that much, and those from the blank were mostly more negative than the measured ones.", "threshold_shift_of_all_cells_V": {"mean": -0.463, "standard_error": 0.103, "cells": 126, "mean_from_the_stack_with_no_layer": -0.189}, "r2SCAN": {"vacuum_step_hafnia_less_silica_eV": -1.709, "slab_gap_eV": 3.756, "highest_filled_state_shares": {"O": 0.94, "Si": 0.0, "Hf": 0.01, "P": 0.04, "Dy": 0.0}, "lowest_empty_state_shares": {"O": 0.37, "Si": 0.0, "Hf": 0.62, "P": 0.0, "Dy": 0.0}, "threshold_shift_V": 0.327, "largest_force_left_eV_per_angstrom": 0.523, "dopants": {"Dy": {"effective_coordination_number": 5.1, "oxygen_bond_angstrom": 2.226, "share_of_its_oxygens_on_Si": 0.3, "share_of_its_oxygens_on_Hf": 0.3}, "P": {"effective_coordination_number": 3.92, "oxygen_bond_angstrom": 1.539, "share_of_its_oxygens_on_Si": 0.17, "share_of_its_oxygens_on_Hf": 0.67}}, "Si_O_Si_bridges": 44, "oxygens_on_one_Si": 8, "O_O_bonds": 0}, "structure_from_the_learned_potentials": {"cell_angstrom": [10.5, 10.5, 30.0], "elements": "O O O O O O O O Si O Si O O O Si O Si O O Si O Si O O Si Si Si O O O Si O O O Si O Si O O O Si O O O O O O O O Si Si Si Si O Si O O O O Si O O Si O Si O Si O O O Si Si Hf O O Hf Hf O O O O Hf O O O O O Hf O Hf O O O O Hf O O Hf O Hf O Hf O O O O O O Hf O O O O Hf Hf Hf O Hf O O Hf O O O Hf O Hf O O O Hf Hf O O Hf O Hf O O O Hf O Hf O O O O O O O P Dy O P O O P O O O Dy O P P O O O O P O", "tags": "00101010110110110010100000011110010101010110100010100010111100111010101121212222121221211112112121121212221122221211212211212212212211211112121111111111111111111111111111", "positions_angstrom": [[5.346, 7.885, 5.491], [6.791, 5.822, 5.892], [8.561, 10.28, 10.218], [0.037, 2.566, 6.707], [5.466, 8.455, 15.066], [3.437, 4.273, 8.126], [8.438, 4.795, 12.055], [1.665, 0.792, 5.739], [3.603, 8.571, 11.409], [6.624, 3.082, 11.047], [1.586, 2.216, 6.501], [7.24, 5.184, 9.799], [0.114, 8.95, 11.096], [2.336, 8.826, 7.237], [7.191, 10.248, 9.356], [1.882, 2.978, 10.179], [7.77, 0.373, 6.34], [4.191, 5.452, 5.867], [0.508, 4.851, 16.983], [1.474, 7.513, 7.714], [4.696, 1.78, 12.049], [8.383, 5.905, 6.161], [7.542, 0.557, 7.935], [5.347, 9.317, 7.687], [9.937, 8.491, 5.951], [5.214, 8.133, 8.802], [2.143, 9.734, 5.876], [0.319, 3.667, 12.073], [4.688, 8.294, 12.623], [4.113, 8.116, 9.947], [9.726, 10.287, 11.306], [5.153, 6.782, 7.887], [8.458, 3.424, 8.026], [4.044, 0.052, 13.836], [2.932, 2.97, 8.941], [6.658, 8.671, 9.48], [5.375, 6.476, 6.29], [7.972, 0.653, 15.007], [8.534, 5.994, 7.786], [2.312, 7.686, 11.742], [9.028, 3.075, 6.528], [7.096, 5.54, 14.614], [9.839, 4.668, 9.813], [8.937, 9.77, 6.04], [0.117, 6.338, 11.565], [9.098, 7.178, 5.414], [3.725, 9.862, 5.435], [1.899, 6.135, 6.934], [0.095, 1.145, 11.151], [8.52, 4.809, 8.896], [5.179, 9.378, 13.801], [2.922, 4.879, 6.695], [5.168, 9.394, 6.059], [10.449, 7.977, 7.405], [8.352, 4.818, 15.208], [0.84, 8.941, 5.172], [5.795, 5.446, 12.074], [2.151, 1.743, 12.592], [6.099, 0.659, 10.118], [1.11, 2.377, 11.493], [6.382, 10.398, 5.626], [2.355, 1.893, 7.887], [0.932, 7.556, 10.888], [4.36, 2.495, 9.564], [5.463, 2.042, 10.65], [8.192, 1.866, 5.831], [3.491, 0.839, 12.502], [2.261, 3.598, 5.903], [1.413, 7.311, 9.337], [8.988, 4.465, 5.676], [9.935, 4.872, 11.429], [6.951, 4.663, 11.326], [3.983, 2.482, 24.403], [6.619, 10.023, 13.251], [2.694, 4.236, 24.773], [4.394, 1.131, 17.686], [1.317, 4.234, 23.303], [0.195, 9.485, 23.007], [7.975, 5.978, 22.812], [7.969, 9.48, 22.812], [9.284, 4.076, 20.278], [3.979, 9.482, 24.404], [8.013, 4.569, 16.949], [5.448, 5.984, 23.005], [5.133, 7.733, 24.824], [6.798, 4.279, 21.182], [2.721, 9.483, 22.82], [8.284, 5.771, 20.696], [0.964, 10.252, 17.216], [7.672, 2.129, 16.359], [5.829, 8.422, 18.642], [7.939, 7.731, 24.765], [6.894, 0.617, 21.12], [0.905, 6.224, 19.541], [1.316, 7.736, 23.305], [8.686, 9.36, 18.591], [2.688, 0.733, 24.775], [2.388, 9.506, 20.682], [1.836, 7.684, 21.256], [3.985, 5.982, 24.401], [9.271, 0.908, 20.434], [6.568, 4.234, 23.298], [4.256, 2.246, 19.382], [10.38, 7.735, 24.828], [5.135, 4.233, 24.826], [2.691, 7.736, 24.776], [6.78, 2.79, 19.056], [1.376, 4.232, 21.244], [9.228, 9.482, 24.396], [2.725, 5.986, 22.82], [0.197, 2.485, 23.007], [5.444, 9.485, 23.008], [4.028, 4.204, 21.088], [9.23, 2.484, 24.397], [5.304, 4.109, 19.52], [10.387, 0.763, 18.717], [5.131, 0.734, 24.828], [2.62, 2.694, 20.602], [7.938, 0.736, 24.761], [10.378, 0.734, 24.825], [10.45, 7.837, 18.842], [0.466, 9.545, 19.828], [7.941, 4.236, 24.774], [9.141, 7.658, 20.643], [6.561, 0.735, 23.296], [7.972, 2.492, 22.813], [8.272, 9.6, 20.607], [0.2, 5.986, 23.012], [10.382, 4.232, 24.827], [1.861, 0.846, 21.243], [1.314, 0.734, 23.303], [9.229, 5.982, 24.399], [9.675, 5.755, 15.117], [9.101, 1.767, 17.663], [6.564, 7.734, 23.295], [5.929, 3.039, 15.925], [2.652, 5.824, 20.671], [6.542, 7.835, 20.972], [2.545, 4.389, 19.108], [2.723, 2.481, 22.821], [0.532, 4.352, 18.892], [5.445, 2.485, 23.007], [7.885, 2.426, 20.631], [1.0, 2.347, 19.169], [4.196, 4.681, 15.14], [10.499, 7.327, 16.883], [8.582, 3.258, 14.97], [3.245, 10.149, 11.402], [9.064, 10.296, 12.85], [2.847, 0.125, 18.845], [7.808, 5.821, 17.829], [7.046, 9.055, 16.798], [1.644, 6.342, 15.205], [5.302, 7.945, 19.973], [9.112, 6.061, 18.635], [6.217, 0.621, 17.159], [8.028, 10.013, 13.971], [2.173, 8.32, 18.297], [4.339, 8.986, 20.534], [8.252, 8.763, 14.759], [5.263, 6.227, 13.985], [3.457, 9.992, 16.663], [2.33, 9.692, 17.647], [4.629, 3.794, 16.27], [3.642, 2.617, 16.59], [4.887, 4.579, 17.568], [6.887, 5.593, 19.056], [7.423, 6.95, 16.963], [0.448, 6.104, 16.013], [4.551, 6.574, 19.959]]}, "structure_after_r2SCAN": {"cell_angstrom": [10.5, 10.5, 30.0], "elements": "O O O O O O O O Si O Si O O O Si O Si O O Si O Si O O Si Si Si O O O Si O O O Si O Si O O O Si O O O O O O O O Si Si Si Si O Si O O O O Si O O Si O Si O Si O O O Si Si Hf O O Hf Hf O O O O Hf O O O O O Hf O Hf O O O O Hf O O Hf O Hf O Hf O O O O O O Hf O O O O Hf Hf Hf O Hf O O Hf O O O Hf O Hf O O O Hf Hf O O Hf O Hf O O O Hf O Hf O O O O O O O P Dy O P O O P O O O Dy O P P O O O O P O", "tags": "00101010110110110010100000011110010101010110100010100010111100111010101121212222121221211112112121121212221122221211212211212212212211211112121111111111111111111111111111", "positions_angstrom": [[5.346, 7.885, 5.491], [6.791, 5.822, 5.892], [8.579, 10.267, 10.179], [0.037, 2.566, 6.707], [5.514, 8.372, 14.865], [3.437, 4.273, 8.126], [8.419, 4.781, 12.008], [1.665, 0.792, 5.739], [3.574, 8.601, 11.335], [6.622, 3.084, 11.002], [1.586, 2.216, 6.501], [7.231, 5.2, 9.76], [0.108, 8.94, 11.073], [2.336, 8.826, 7.237], [7.188, 10.243, 9.349], [1.911, 3.002, 10.196], [7.77, 0.373, 6.34], [4.191, 5.452, 5.867], [0.522, 4.542, 16.534], [1.474, 7.513, 7.714], [4.668, 1.833, 12.004], [8.383, 5.905, 6.161], [7.542, 0.557, 7.935], [5.347, 9.317, 7.687], [9.937, 8.491, 5.951], [5.214, 8.133, 8.802], [2.143, 9.734, 5.876], [0.283, 3.635, 12.066], [4.734, 8.321, 12.46], [4.049, 8.139, 9.871], [9.753, 10.297, 11.25], [5.153, 6.782, 7.887], [8.458, 3.424, 8.026], [4.102, 0.043, 13.738], [2.932, 2.97, 8.941], [6.648, 8.665, 9.493], [5.375, 6.476, 6.29], [8.06, 0.251, 15.138], [8.534, 5.994, 7.786], [2.303, 7.715, 11.731], [9.028, 3.075, 6.528], [6.967, 5.102, 14.352], [9.843, 4.666, 9.802], [8.937, 9.77, 6.04], [0.12, 6.323, 11.559], [9.098, 7.178, 5.414], [3.725, 9.862, 5.435], [1.899, 6.135, 6.934], [0.138, 1.138, 11.075], [8.52, 4.809, 8.896], [5.228, 9.362, 13.648], [2.922, 4.879, 6.695], [5.168, 9.394, 6.059], [10.449, 7.977, 7.405], [8.276, 4.402, 14.849], [0.84, 8.941, 5.172], [5.757, 5.488, 11.926], [2.136, 1.731, 12.596], [6.109, 0.644, 10.14], [1.118, 2.376, 11.478], [6.382, 10.398, 5.626], [2.355, 1.893, 7.887], [0.925, 7.545, 10.882], [4.371, 2.453, 9.501], [5.462, 2.044, 10.612], [8.192, 1.866, 5.831], [3.491, 0.856, 12.444], [2.261, 3.598, 5.903], [1.401, 7.296, 9.334], [8.988, 4.465, 5.676], [9.932, 4.862, 11.416], [6.934, 4.662, 11.267], [4.081, 2.222, 23.922], [6.657, 10.082, 13.171], [2.792, 3.976, 24.292], [4.354, 0.966, 17.111], [1.415, 3.974, 22.822], [0.293, 9.225, 22.526], [8.073, 5.718, 22.331], [8.067, 9.219, 22.331], [9.382, 3.856, 19.792], [4.077, 9.222, 23.923], [7.987, 4.271, 16.614], [5.546, 5.723, 22.524], [5.232, 7.472, 24.343], [6.898, 3.955, 20.688], [2.819, 9.223, 22.339], [8.361, 5.525, 20.222], [0.893, 9.894, 16.816], [7.579, 1.912, 16.402], [5.889, 8.081, 18.159], [8.037, 7.471, 24.284], [7.037, 0.382, 20.605], [0.954, 5.997, 19.062], [1.414, 7.475, 22.824], [8.752, 9.026, 18.187], [2.786, 0.473, 24.294], [2.482, 9.243, 20.202], [1.946, 7.436, 20.784], [4.083, 5.722, 23.92], [9.47, 0.636, 20.13], [6.666, 3.974, 22.817], [4.33, 2.004, 18.86], [10.478, 7.475, 24.347], [5.233, 3.973, 24.344], [2.789, 7.476, 24.295], [6.884, 2.574, 18.476], [1.47, 3.978, 20.772], [9.326, 9.222, 23.915], [2.823, 5.726, 22.338], [0.295, 2.225, 22.526], [5.542, 9.225, 22.527], [4.132, 3.95, 20.631], [9.328, 2.224, 23.916], [5.369, 3.859, 19.052], [10.593, 0.546, 18.424], [5.229, 0.474, 24.346], [2.74, 2.453, 20.149], [8.036, 0.475, 24.28], [10.476, 0.474, 24.344], [10.503, 7.591, 18.303], [0.506, 9.241, 19.429], [8.039, 3.976, 24.293], [9.248, 7.372, 20.241], [6.659, 0.474, 22.814], [8.07, 2.232, 22.332], [8.476, 9.325, 20.206], [0.298, 5.726, 22.531], [10.48, 3.972, 24.346], [1.935, 0.586, 20.745], [1.412, 0.474, 22.822], [9.327, 5.722, 23.918], [9.607, 5.331, 14.703], [9.143, 1.564, 17.604], [6.662, 7.474, 22.814], [5.652, 2.498, 15.796], [2.725, 5.596, 20.198], [6.618, 7.607, 20.511], [2.649, 4.188, 18.658], [2.821, 2.22, 22.34], [0.635, 4.109, 18.447], [5.543, 2.225, 22.526], [8.019, 2.14, 20.092], [1.167, 2.15, 18.74], [4.208, 4.405, 14.711], [10.557, 7.009, 16.349], [8.4, 2.814, 14.766], [3.226, 10.182, 11.334], [9.102, 10.375, 12.794], [2.792, -0.062, 18.343], [7.789, 5.601, 17.385], [7.163, 8.848, 16.472], [1.58, 5.927, 14.625], [5.38, 7.718, 19.515], [9.102, 5.899, 18.156], [6.216, 0.313, 16.998], [8.081, 9.886, 13.848], [2.248, 8.084, 17.866], [4.446, 8.821, 20.018], [8.27, 8.482, 14.331], [5.258, 6.138, 13.852], [3.396, 9.784, 16.17], [2.32, 9.448, 17.182], [4.469, 3.556, 15.915], [3.336, 2.533, 16.25], [4.868, 4.418, 17.135], [6.9, 5.381, 18.632], [7.393, 6.67, 16.455], [0.429, 5.739, 15.507], [4.594, 6.373, 19.57]]}, "notes_on_the_results": {"known_limit": "Where our DFT code holds a lanthanide's 4f shell in the core, it uses pslibrary's PAW files with an added f projector. That projector was set by agreement with VASP, so a repeat in VASP isn't wholly independent. "}, "run_times": ["melt and quench of 2 cells with the learned potential PET-MAD, 64 runs (170 atoms): 3,767 to 6,128 s each on 4 vCPUs (AMD EPYC).", "r²SCAN relaxation in our DFT code, 128 runs (170 atoms): 126 to 942 s each on 16 vCPUs (AMD EPYC, Intel Xeon).", "HSE06 single point in our DFT code, 4 runs (170 atoms): 458 to 932 s each on 16 vCPUs (AMD EPYC, Intel Xeon)."]}